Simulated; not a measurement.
{"formula": "Sn3BiAs4", "space_group": "Cmmm", "property": "Mössbauer parameters", "of": {"nucleus": "119Sn"}, "method": {"name": "r²SCAN+rVV10", "program": "dft", "known_error": "In our tests its isomer shifts missed 27 measured ones by 0.12 mm/s on average, and its splittings were typically a quarter off, and too large for tin(II)."}, "notes": ["The parameters are for atoms at rest. Velocities are for the γ ray of 23.87 keV. The splitting has the sign of eQVzz, for the excited level's tabulated quadrupole moment Q of −132 mb (Stone, IAEA, INDC(NDS)-0833, 2021). A site's number counts its element's sites in the structure's order.", "The isomer shift is against CaSnO₃ or SnO₂, from the density at the nucleus by a straight line that is fitted to the measured shifts of 27 sites. How well it ranks similar crystals hasn't been tested.", "Spin–orbit coupling is left out, which can move the gradients at and beside Sn and Bi. In our tests it moved some heavy elements' by next to nothing, and Bi's in Bi₂Se₃ by over half."], "caution": "Some of these results are doubtful; see the notes after them.", "structure": {"cell": {"a": 8.199, "b": 11.564, "c": 4.089}, "sites": [["Sn", "2a", 0, 0, 0], ["Sn", "4f", 0.25, 0.25, 0.5], ["Bi", "2b", 0.5, 0, 0], ["As", "4h", 0.241, 0, 0.5], ["As", "4i", 0, 0.2458, 0]], "relaxed_in": "r²SCAN+rVV10", "starting_structure": "a calculated one from the Alexandria database"}, "values": {"sites": {"Sn1": {"isomer_shift_mm_per_s": 2.46, "quadrupole_splitting_mm_per_s": -0.04}, "Sn2": {"isomer_shift_mm_per_s": 2.56, "quadrupole_splitting_mm_per_s": 0.07}}, "mean_isomer_shift_mm_per_s": 2.52}, "ground_state": {"method": "r²SCAN+rVV10", "program": "dft", "energy_above_hull_meV_per_atom": 29, "magnetic_order": "none"}, "notes_on_the_results": {"notes": ["At Sn1, a coarser mesh of k-points changes the quadrupole splitting by 0.02 mm/s.", "So its gradient, in 10²¹ V/m², isn't given as a value: Vzz = +0.46 along a and η = 0.44.", "At Sn2, a coarser mesh of k-points changes the quadrupole splitting by 0.02 mm/s.", "So its gradient, in 10²¹ V/m², isn't given as a value: Vzz = −0.77 at 42° to its shortest bond (to As) and η = 0.82.", "By Löwdin's projections, Sn1's valence shell holds 1.54 s and 2.13 p electrons, of which the p orbital along the axis of Vzz holds 0.71 electrons, and the two across it 0.71 each on average; Sn2's valence shell holds 1.58 s and 2.10 p electrons, of which the p orbital along the axis of Vzz holds 0.70 electrons, and the two across it 0.70 each on average. These counts move charge from anions to cations, so they compare only between sites with like neighbours, and to about 0.03 electron. In our tests an imbalance of under 0.2 electron followed the gradient poorly. In a few test crystals an s electron was worth about +3.6 mm/s of shift, and a p electron −0.4."]}, "run_times": {"this_property": ["r²SCAN+rVV10 single point with electric field gradients, 2 runs (8 atoms): 13 s (960 k-points) and 20 s (2,000 k-points) on 16 vCPUs (AMD EPYC).", "r²SCAN+rVV10 single point (8 atoms, 432 k-points): 31 s on 4 vCPUs (AMD EPYC).", "Together these used 11 vCPU-minutes."]}}